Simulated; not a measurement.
{"film": "amorphous In–Ga oxide (In:Ga = 3:1)", "defect": "one H in an oxygen vacancy", "method": "Plane-wave PAW DFT in VASP 6.6.1, with the potentials In_d, Ga_d_GW, Zn, O and H, at 450 eV, in a periodic amorphous cell of about 72 metal atoms, made self-consistent at the one k-point (¼, ¼, ¼). Each run begins with a rough one in PBEsol, which in a charged cell gives a BRMIX warning, as it starts from neutral atoms. Every run is a single point at a structure that r²SCAN relaxed in our DFT code, in a cell that a learned potential had quenched. A defect's structure is a minimum from a search about one site. It needn't be the lowest there, nor its charge the stable one. The cell has one defect for about 100 O, and a uniform background cancels any charge. Its O are matched to the perfect film's by the least movement, which also names any vacant site, and a distance from the defect is from the nearest of that site and its H. r²SCAN and LAK are meta-GGAs, and HSE06 is a screened hybrid. A shift is a core electron's binding energy, as XPS sees it, less its element's mean in the perfect cell. An initial-state shift has no hole, and is that of the depth of r²SCAN's 1s level, for the metals too. A shift with the hole comes from the cost in total energy of taking an electron from one atom's O 1s, In 3d, Ga 2p or Zn 2p shell and out of the cell, while the valence electrons relax, without spin, and the atoms and the other core electrons are held. That cost less the 1s level's depth is set against its mean over eight O, or two atoms of that metal, drawn at random from the perfect cell, and the difference is added to the initial-state shift. A defect's cell is aligned with the perfect one on the levels of the half of the atoms that lie furthest from the defect. The atoms described are any hydroxyl's O, the nearest metal to any H on metal and, where electrons are trapped, the nearby metal or pair of metals whose spheres gain most s electrons in r²SCAN. Beside an H, those must also match the metals that hold the electrons in our DFT code. If that leaves no O or no metal, the most changed one is added, which is that within 4 Å whose 1s level the defect moves most, up or down. In, Ga and Zn count as bonded to O within 2.65, 2.35 and 2.5 Å, and to H within 2.45, 2.2 and 2.25, and H to O within 1.3.", "film's_making": "The film is modelled by 8 cubic, periodic and stoichiometric cells of 180 atoms, with no surface and no hydrogen of their own. A learned potential cooled each from a melt, at 10 K/ps from 1,900 to 700 K, at no pressure. r²SCAN relaxed the cells to zero pressure, though a cube keeps a shear stress of about 1 GPa, and aged them: it put a vacancy (neutral, and +2) or a proton at each O, or a hydride beside each metal atom, relaxed, undid that and relaxed again, and kept any form that was over 0.04 eV lower with no O–O or metal–metal bond. A wider search can still find lower ones. A sputtered or ALD film isn't made so, and its structure may differ.", "known_errors": "An initial-state shift can have the wrong sign beside a defect: in our first 450 or so defects, r²SCAN's hole added 0.4 to 1.0 eV at a hydroxyl, and took 0.3 to 1.0 eV from a metal with trapped electrons, 0.2 ± 0.1 from a hydride's metal and 0.1 ± 0.2 from an O beside a vacancy. Beside a charged defect that was alone, with no free carriers, the shifts would be roughly 0.2 eV higher for each positive charge and lower for each negative one, which can be 100% of them, and that isn't added. The few drawn atoms leave the zero of the shifts with a hole unsure by about 0.04 eV, or 8% of a shift of 0.5 eV. In five defects' cells, a cutoff of 600 eV or four k-points moved r²SCAN's shifts by at most 0.01 eV, or 2% of their mean size. Between gases, such shifts were within about 5% of those of PySCF with all electrons, though each metal had only two or three gases. No larger cell was tried, and no second code has repeated a film.", "lab_check": "Against hydroxyls' measured O 1s shifts in eight crystalline hydroxides and oxyhydroxides, r²SCAN's were 14% (0.16 eV) off on average, mostly too small, which passes our bar of 25%. LAK's and HSE06's were 12% off. In amorphous InGaZnO₄, ZnGa₂O₄ and ZnAl₂O₄, seven separations of O 1s from a metal's line, less the same in that metal's own oxide, were 92% (0.23 eV) off in r²SCAN, which misses that bar, though the sources themselves scatter by 0.1 to 0.3 eV. The shifts of metal–metal bonds in GaSe and InSe had the right sign and were 33% too small, but are too few for a test. No shift at a vacancy or a hydride was checked.", "series": "XPS shifts: single H atoms in oxygen vacancies in amorphous In–Ga oxide (In:Ga = 3:1)", "cell": {"name": "cell 5, site 89", "atoms_with_no_defect": "In54 Ga18 O108", "side_Å": 13.21, "film's_density_g/cm³": 6.51}, "charge": "+1", "hydrogen_is": "H on metal", "metals_about_the_vacant_site_in_the_perfect_film": "In4", "atoms_within_4_Å_of_the_defect_or_described_below,_by_their_numbers_in_this_cell,_xyz_in_Å": "the vacant site: -0.16 0.12 -0.34; H 179: 0.00 0.00 0.00; In 6: 0.91 1.40 1.05; In 2: -1.28 -0.95 1.39; In 10: 0.97 -1.07 -1.89; In 35: -2.02 1.32 -1.18; O 135: -0.78 2.48 0.11; O 85: 0.27 -2.52 -0.66; O 96: -2.73 0.55 0.77; O 168: -0.66 0.93 2.64; O 148: 0.39 -1.89 2.20; O 122: 1.50 0.80 -2.68; O 79: 2.82 -0.80 -0.70; O 111: 2.01 2.51 -0.48; O 136: 2.57 0.39 1.92; O 99: -2.76 -0.21 -2.31; O 153: -2.30 -2.35 0.07; O 143: -0.90 2.20 -2.90; In 29: 0.23 3.43 -1.60; O 139: -0.15 -1.03 -3.71; In 18: -2.09 2.36 1.92; In 34: 1.59 -3.26 0.79; In 23: 3.23 1.22 -1.65", "atoms": [{"line": "O 1s of atom 143", "is": "the most changed O within 4 Å", "neighbours_(and_how_many_O_each_metal_has)": "In at 2.11 Å (5 O), In at 2.23 Å (5 O), In at 2.25 Å (6 O), In at 2.30 Å (6 O)", "from_the_defect_Å": 3.38, "in_the_perfect_film": "In at 2.14 Å (6 O), In at 2.20 Å (5 O), In at 2.22 Å (6 O), In at 2.25 Å (6 O)", "moved_from_there_Å": 0.19, "initial-state_shift_in_r²SCAN_eV": 0.46, "of_which_the_change_from_the_perfect_film_eV": 0.55, "shift_with_the_hole_eV": {"r²SCAN": 0.19, "LAK": 0.19, "HSE06": 0.19}}, {"line": "In 3d of atom 6", "is": "the nearest metal to an H on metal", "neighbours": "O at 2.13, 2.16, 2.19, 2.21 and 2.28 Å; H at 1.97 Å; nearest metal In at 3.23 Å", "from_the_defect_Å": 1.97, "in_the_perfect_film": "O at 2.11, 2.16, 2.16, 2.19, 2.26 and 2.29 Å; nearest metal In at 3.27 Å", "moved_from_there_Å": 0.14, "initial-state_shift_in_r²SCAN_eV": 0.4, "of_which_the_change_from_the_perfect_film_eV": 0.31, "shift_with_the_hole_eV": {"r²SCAN": 0.26, "LAK": 0.27, "HSE06": 0.26}}], "other_atoms_within_4_Å": {"columns": "the atom (and its neighbours), its distance from the defect in Å, its initial-state shift in r²SCAN, and the change in that from the perfect film, in eV", "rows": ["In 2 (5 O and 1 H, was 6 O) 2.12 0.66 0.27", "In 10 (5 O and 1 H, was 5 O) 2.26 0.02 -0.10", "In 35 (5 O, was 6 O) 2.36 0.43 0.49", "O 135 (In4, was In3Ga) 2.48 0.39 0.06", "O 85 (In3) 2.62 -0.35 0.06", "O 96 (In4) 2.83 0.48 0.19", "O 168 (In4) 2.88 0.34 -0.09", "O 148 (In4) 2.93 0.23 0.09", "O 122 (In3, was In4) 2.94 -0.34 -0.35", "O 79 (In3Ga) 3.01 -0.03 -0.47", "O 111 (In4, was In3) 3.23 0.29 0.39", "O 136 (In3Ga) 3.23 0.21 -0.02", "O 99 (In4) 3.28 -0.09 0.17", "O 153 (In4) 3.29 -0.11 -0.01", "In 29 (5 O) 3.56 0.46 0.23", "O 139 (In4) 3.57 0.10 -0.36", "In 18 (6 O, was 5 O) 3.69 0.21 -0.17", "In 34 (6 O) 3.71 0.07 -0.01", "In 23 (5 O) 3.80 0.11 -0.15"]}, "initial-state_shifts_in_r²SCAN_of_the_cell's_107_O": {"mean_change_from_the_perfect_film_of_the_13_within_4_Å_eV": 0.02, "greatest_eV": {"here": 0.84, "at_the_same_sites_in_the_perfect_film": 0.95}, "number_over_+0.8_eV": {"here": 2, "at_the_same_sites_in_the_perfect_film": 1}}, "rough_addition_to_the_shifts_beside_the_defect_if_it_were_alone,_with_no_background_or_free_carriers,_as_a_point_charge_in_the_film's_calculated_static_permittivity_eV": 0.17, "mean_seconds_for_one_hole_on_16_vCPUs,_with_the_last_two_starting_from_r²SCAN's_orbitals": {"the start in PBEsol": 248, "r²SCAN": 396, "LAK": 524, "HSE06": 2391}, "run_times": ["r²SCAN ground state, with core levels and field gradients, in VASP, 2 runs (180 atoms): 562 to 576 s each on 16 vCPUs (AMD EPYC, Intel Xeon).", "single points with a core hole in r²SCAN, then LAK, then HSE06, in VASP, 2 runs (180 atoms): 3,202 to 3,918 s each on 16 vCPUs (AMD EPYC, Intel Xeon).", "LAK ground state, with core levels and field gradients, in VASP (180 atoms): 1,113 s on 16 vCPUs (AMD EPYC).", "HSE06 ground state, with core levels and field gradients, in VASP (180 atoms): 3,035 s on 16 vCPUs (Intel Xeon)."]}